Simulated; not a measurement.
{"formula": "MoF4", "space_group": "P4_2/mnm", "property": "effective masses", "method": {"name": "r²SCAN+U+rVV10 without spin–orbit coupling or phonons, as the bare bands' conductivity masses, averaged over each edge's carriers at 300 K", "program": "The DFT code and BoltzTraP2 26.3.1"}, "notes": ["A carrier's mass is the harmonic mean over directions.", "The distance to the next band is the least at one k-point, among the states within 0.1 eV of the edge.", "The moments are held in their order, which a real crystal may have lost at 300 K. Another order, even of nearly the same energy, can halve or double a heavy mass.", "Values are capped at 50 mₑ. A heavier mass is only rough, and the interpolation's noise can make it far too light.", "These masses can depend strongly on the U, and with the same U two codes differed by a quarter in one of our tests. Real carriers in such a crystal may hop as small polarons, which are left out.", "The remaining notes are on the crystal's structure and ground state.", "r²SCAN+U+rVV10 can choose the wrong magnetic order, or give one to a crystal that really has none."], "caution": "Some of these results are doubtful; see the notes after them.", "structure": {"cell": {"a": 8.07, "c": 4.067}, "sites": [["Mo", "4f", 0.149, 0.149, 0], ["F", "4g", 0.1051, 0.8949, 0], ["F", "4g", 0.3597, 0.6403, 0], ["F", "8i", 0.1253, 0.3753, 0]], "relaxed_in": "r²SCAN+U+rVV10 (U = 2.7 eV on Mo)", "starting_structure": "a guess, made by putting other elements into another crystal's structure, and relaxing or resizing it with learned potentials"}, "values": {"electron_mass_mₑ": "over 50", "electron_masses_by_direction_mₑ": {"in the ab plane": "over 50", "along c": "over 50"}, "electron_density_of_states_mass_mₑ": 35, "effective_density_of_conduction_states_at_300_K_per_cm3": 5.2e+21, "distance_to_the_next_conduction_band_of_its_spin_eV": 0.0, "hole_mass_mₑ": "over 50", "hole_masses_by_direction_mₑ": {"in the ab plane": "over 50", "along c": 22}, "hole_density_of_states_mass_mₑ": 28, "effective_density_of_valence_states_at_300_K_per_cm3": 3.8e+21, "distance_to_the_next_valence_band_of_its_spin_eV": 0.0}, "ground_state": {"method": "r²SCAN+U+rVV10", "program": "dft", "energy_above_hull_meV_per_atom": 32, "magnetic_order": "antiferromagnetic"}, "notes_on_the_results": {"notes": ["Electrons: 79 mₑ in the ab plane and 160 along c, with a harmonic mean of 96. Their density-of-states mass, with all bands and valleys, is 35.0 mₑ. At the edge's own wavevector, the next band of its spin lies 0.02 eV higher. Among the states within 0.1 eV of the edge, that vertical distance falls to zero.", "Holes: 210 mₑ in the ab plane and 22.5 along c, with a harmonic mean of 55. Their density-of-states mass, with all bands and valleys, is 28.5 mₑ. At the edge's own wavevector, the next band of its spin lies 0.01 eV lower. Among the states within 0.1 eV of the edge, that vertical distance falls to zero.", "The magnetic cell is twice as large as the crystal's primitive cell. That folds the bands, so the next band can be the same one, brought from another wavevector.", "The interpolation failed our checks on a uniform k-mesh of 125 points, so these masses are from one of 250, with any finer points near the band edges.", "The remaining notes are on the crystal's structure and ground state.", "Another structure of this formula, one built by analogy with a form of CrF₄, in space group C2/c, lies 18 meV per atom below the crystal.", "A U works against bonds between atoms of Mo or W, and favours moments in their place. In this crystal, atoms of Mo or W have moments, and their polyhedra share edges or faces. Not all such neighbours really bond. But if these do, their moments, their couplings and the gap may be false, and a form with shorter bonds may be more stable.", "The gap in r²SCAN+U+rVV10 may be too narrow, but a U on Mo or W can also open a gap in a crystal that is really a metal."], "on_the_method": {"known_error": "We have no test on magnets or on bands as narrow as its electrons' and holes', whose masses depend strongly on the functional and the U, and whose real carriers often hop as small polarons."}}, "run_times": {"this_property": ["r²SCAN+U+rVV10 single point with band energies, 12 runs (40 atoms, 5×5×5 k-mesh, spin-polarised): from 40 s (bands at 2 k-points) to 15 min (bands at 320 k-points) on 16 vCPUs (Intel Xeon), summing to 72 min.", "BoltzTraP2, band interpolation and Boltzmann transport, 2 runs (40 atoms, 24 bands): 5 s (48 irreducible k-points) and 6 s (297 irreducible k-points) on 4 vCPUs (AMD EPYC).", "Together these used 19 vCPU-hours."]}}